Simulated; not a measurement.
{"material": "ZrZn₂ on ZnTe(001)", "family": "metallic compounds on III–V and II–VI semiconductors", "design": {"semiconductor": "ZnTe", "face": "(001)", "contact": "ZrZn2"}, "name": "ZrZn₂ on ZnTe(001)", "semiconductor": "ZnTe", "semiconductor_face": "(001)", "contact": "ZrZn2", "contact_structure": "relaxed from COD 1540924", "contact_space_group": "Fd-3m", "spin": "none, so any magnetic order is left out", "terminating_element": null, "segregated_element": null, "method": "Periodic cells of alternating semiconductor and contact, each with two interfaces and its own orientation of the contact, which takes the strain. The learned potential PET-MAD chose each cell's endings and arrangement. Our DFT code then relaxed all but the semiconductor's middle in r²SCAN (PAW, 480 eV). A barrier joins r²SCAN's Fermi level to the bulk's HSE06 band edges through the electrostatic potential in that middle, with spin–orbit coupling in the valence edge. It and the interface energy are means of the cell's two interfaces. The interface energy is against the bulk semiconductor and the strained contact, whose strain energy is the learned potential's, at the chemical potentials given, which are in the middle of any range that is left free, and against the pure element for any added atoms. That with no reservoir has each cell at the potentials that favour it least, of those that the two crystals allow. A relaxation has settled once its forces are under 0.12 eV/Å and the next step promises under 0.03 eV, or once they are under 0.35 eV/Å and two steps have gained under 0.03 eV.", "check_against_measurements": {"summary": "This method failed its comparison with measurements on such contacts. Against 47 published barriers of cleanly laid contacts on III–V crystals, nearly all pure metals and two on an antimony-covered face, it was 0.30 eV off (root mean square), and 0.19 eV too low on average. The difference between two contacts on one crystal was 0.22 eV off, which is worse than the 0.17 eV of predicting none, though the difference between two semiconductors under one metal did beat that. These compounds, the ordered alloys and interface energies are unchecked. So these values are this method's, and aren't known to be a real contact's.", "properties": {}}, "notes": ["every interface is clean and at 0 K; the search lets the outer 3 to 4 Å of each crystal mix, which for a reactive metal can take up most or all of the contact, as that may be only 11 Å thick", "the search is short and can miss the lowest arrangement, and the barriers have no image lowering or band bending", "the k-mesh is shifted to leave out the zone's centre, so states at a band's very edge aren't sampled; a negative barrier means that the Fermi level lies in the band, and its size is rough", "VASP supplied the band edges' small steps from the k-mesh to the true extrema, and the spin–orbit shift", "the comparison with measurements above has no II–VI crystal; in a separate one, electron barriers on ZnS, ZnTe and CdTe were nearly 0.4 eV too low"], "caution": "Some of these results are doubtful; see the notes after them.", "electron_barrier_eV": 1.03, "hole_barrier_eV": 0.93, "hse06_band_gap_eV": 1.96, "interface_energy_J_per_m2": 0.62, "interface_energy_with_no_reservoir_J_per_m2": 0.83, "values_are": "means over the cells", "cells_without_a_result": 0, "barrier_standard_error_eV": 0.23, "barrier_standard_error_is": "from the difference between a cell's two interfaces", "chemical_potentials_against_the_elements_eV": {"Zn": -0.25, "Te": -0.89, "Zr": -0.5}, "cells": [{"contact_face": "(110)", "contact_strains_percent": [2.0, -3.8], "area_angstrom2": 112.2, "formula": "Te54Zn112Zr37", "electron_barrier_eV": 1.19, "hole_barrier_eV": 0.77, "interface_energy_J_per_m2": 0.55, "rough_electron_barriers_at_the_semiconductors_upper_and_lower_faces_from_the_field_in_its_middle_eV": [1.29, 1.1], "k_mesh": [4, 2, 1], "largest_force_eV_per_angstrom": 0.052, "relaxation_settled": true, "thickest_mixed_layer_angstrom": 1.1, "contact_atoms": 103, "contact_atoms_over_3.6_angstrom_from_the_semiconductors": 66, "structure_from_the_learned_potential": {"lattice_angstrom": [[8.647, 0.0, 0.0], [0.0, 12.971, 0.0], [-1.8, 5.232, 41.078]], "species": ["Zr", "Zr", "Zr", "Zr", "Zn", "Zn", "Zn", "Zn", "Zr", "Zn", "Zr", "Zn", "Zn", "Zn", "Zn", "Zn", "Zn", "Zn", "Zn", "Zn", "Zn", "Zn", "Zn", "Zn", "Zr", "Zr", "Zr", "Zr", "Zr", "Zr", "Te", "Te", "Te", "Te", "Te", "Te", "Zn", "Zr", "Zn", "Zn", "Zn", "Zn", "Te", "Te", "Te", "Te", "Te", "Te", "Zn", "Zn", "Zn", "Zn", "Zn", "Zn", "Te", "Te", "Te", "Te", "Te", "Te", "Zn", "Zn", "Zn", "Zn", "Zn", "Zn", "Te", "Te", "Te", "Te", "Te", "Te", "Zn", "Zn", "Zn", "Zn", "Zn", "Zn", "Te", "Te", "Te", "Te", "Te", "Te", "Zn", "Zn", "Zn", "Zn", "Zn", "Zn", "Te", "Te", "Te", "Te", "Te", "Te", "Zn", "Zn", "Zn", "Zn", "Zn", "Zn", "Te", "Te", "Te", "Te", "Te", "Te", "Zn", "Zn", "Zn", "Zn", "Zn", "Zn", "Te", "Te", "Te", "Te", "Te", "Te", "Zn", "Zn", "Zn", "Zn", "Zn", "Te", "Te", "Te", "Te", "Te", "Te", "Zr", "Zr", "Zr", "Zr", "Zr", "Zr", "Zn", "Zn", "Zn", "Zn", "Zn", "Zn", "Zn", "Zn", "Zn", "Zn", "Zn", "Zn", "Zn", "Zn", "Zn", "Zn", "Zn", "Zr", "Zr", "Zn", "Zr", "Zr", "Zr", "Zr", "Zn", "Zn", "Zn", "Zn", "Zn", "Zn", "Zr", "Zr", "Zr", "Zn", "Zn", "Zn", "Zn", "Zn", "Zn", "Zr", "Zr", "Zr", "Zn", "Zn", "Zn", "Zn", "Zn", "Zn", "Zr", "Zr", "Zr", "Zn", "Zn", "Zn", "Zn", "Zn", "Zn", "Zr", "Zr", "Zr", "Zn", "Zn", "Zn", "Zn", "Zn", "Zn"], "cartesian_positions_angstrom": [[4.824, 2.886, -17.697], [1.946, 7.194, -17.68], [7.698, 11.511, -17.674], [4.797, 12.603, -17.663], [6.262, 5.573, -17.658], [3.373, 9.904, -17.661], [0.485, 1.249, -17.65], [1.927, 12.063, -17.635], [1.934, 3.964, -17.614], [4.822, 7.73, -17.629], [7.712, 8.24, -17.619], [7.699, 3.414, -17.621], [2.629, 1.256, -16.441], [6.979, 1.28, -16.442], [1.235, 9.893, -16.432], [5.507, 9.858, -16.436], [8.407, 5.548, -16.423], [4.142, 5.616, -16.378], [6.22, 12.038, -15.263], [3.385, 3.429, -15.227], [4.806, 1.236, -15.215], [7.688, 9.875, -15.206], [0.513, 7.704, -15.206], [1.956, 5.576, -15.153], [0.408, 12.518, -15.096], [3.389, 11.533, -15.014], [0.522, 2.922, -15.0], [6.189, 3.928, -14.988], [6.305, 7.255, -14.977], [3.318, 8.215, -14.968], [2.336, 0.962, -13.563], [5.353, 9.809, -13.561], [7.204, 1.379, -13.549], [8.152, 5.376, -13.371], [1.414, 10.034, -13.367], [4.411, 6.07, -13.108], [4.492, 2.882, -12.976], [1.745, 6.917, -12.422], [6.283, 6.476, -11.155], [3.082, 2.232, -11.027], [5.655, 2.034, -10.947], [2.158, 10.874, -10.946], [2.102, 4.572, -10.208], [6.58, 8.774, -10.078], [6.405, 12.745, -9.986], [2.254, 8.504, -9.936], [6.5, 4.27, -9.832], [2.14, 0.127, -9.723], [4.216, 4.41, -8.458], [8.616, 8.608, -8.424], [4.526, 8.604, -8.436], [0.109, 4.35, -8.429], [8.436, 0.045, -8.371], [4.424, 12.937, -8.303], [4.303, 2.215, -6.902], [4.327, 6.495, -6.871], [4.324, 10.744, -6.865], [0.004, 2.203, -6.885], [0.015, 6.482, -6.876], [8.651, 10.801, -6.901], [6.486, 10.809, -5.35], [6.486, 2.162, -5.35], [6.486, 6.486, -5.35], [2.162, 10.809, -5.35], [2.162, 2.162, -5.35], [2.162, 6.486, -5.35], [6.486, 12.971, -3.822], [6.486, 4.324, -3.822], [6.486, 8.647, -3.822], [2.162, 12.971, -3.822], [2.162, 4.324, -3.822], [2.162, 8.647, -3.822], [0.0, 8.647, -2.293], [0.0, 0.0, -2.293], [0.0, 4.324, -2.293], [4.324, 8.647, -2.293], [4.324, 0.0, -2.293], [4.324, 4.324, -2.293], [0.0, 10.809, -0.764], [0.0, 2.162, -0.764], [0.0, 6.486, -0.764], [4.324, 10.809, -0.764], [4.324, 2.162, -0.764], [4.324, 6.486, -0.764], [2.162, 6.486, 0.764], [2.162, 10.809, 0.764], [2.162, 2.162, 0.764], [6.486, 6.486, 0.764], [6.486, 10.809, 0.764], [6.486, 2.162, 0.764], [2.162, 8.647, 2.293], [2.162, 12.971, 2.293], [2.162, 4.324, 2.293], [6.486, 8.647, 2.293], [6.486, 12.971, 2.293], [6.486, 4.324, 2.293], [4.324, 4.324, 3.822], [4.324, 8.647, 3.822], [4.324, 0.0, 3.822], [8.647, 4.324, 3.822], [8.647, 8.647, 3.822], [8.647, 0.0, 3.822], [4.324, 6.486, 5.35], [4.324, 10.809, 5.35], [4.324, 2.162, 5.35], [8.647, 6.486, 5.35], [8.647, 10.809, 5.35], [8.647, 2.162, 5.35], [6.474, 2.244, 6.852], [6.485, 6.424, 6.894], [6.477, 10.791, 6.878], [2.165, 2.209, 6.902], [2.17, 6.409, 6.855], [2.17, 10.825, 6.884], [6.187, 0.031, 8.332], [2.425, 8.618, 8.329], [6.738, 4.308, 8.446], [1.953, 4.332, 8.447], [6.53, 8.634, 8.477], [2.133, 12.974, 8.503], [4.346, 4.317, 9.236], [8.416, 12.912, 9.638], [0.217, 8.717, 9.713], [4.506, 8.811, 10.362], [4.188, 12.766, 10.42], [3.95, 2.471, 11.395], [4.931, 6.181, 11.409], [6.976, 11.012, 11.427], [7.947, 2.001, 11.454], [0.952, 6.637, 11.473], [1.949, 10.577, 11.464], [5.827, 0.5, 12.884], [3.066, 8.14, 12.896], [0.07, 9.114, 12.976], [5.944, 3.781, 12.977], [0.176, 12.489, 12.983], [2.956, 4.85, 12.986], [4.454, 10.809, 13.007], [1.585, 2.168, 13.1], [3.031, 12.957, 13.093], [7.311, 6.468, 13.106], [5.86, 8.648, 13.099], [0.123, 4.323, 13.208], [6.616, 10.828, 14.334], [2.29, 10.783, 14.338], [3.756, 2.162, 14.355], [5.144, 6.471, 14.358], [0.848, 6.509, 14.378], [8.054, 2.128, 14.379], [1.567, 8.65, 15.541], [4.45, 4.317, 15.546], [7.335, 12.96, 15.539], [0.128, 10.804, 15.561], [5.897, 2.153, 15.578], [4.466, 12.423, 15.55], [1.592, 0.527, 15.564], [3.005, 6.48, 15.58], [4.443, 9.19, 15.554], [7.312, 8.113, 15.567], [7.32, 4.857, 15.59], [1.58, 3.779, 15.591], [3.742, 2.157, 16.922], [6.621, 10.808, 16.911], [0.85, 6.49, 16.93], [8.054, 2.146, 16.934], [2.285, 10.799, 16.914], [5.162, 6.478, 16.924], [3.022, 4.867, 18.186], [5.904, 0.536, 18.178], [0.139, 9.19, 18.18], [0.126, 4.318, 18.207], [3.013, 12.961, 18.197], [5.892, 8.646, 18.197], [1.574, 2.151, 18.202], [4.454, 10.803, 18.192], [7.332, 6.483, 18.201], [5.883, 3.769, 18.188], [0.12, 12.417, 18.18], [3.001, 8.099, 18.179], [8.057, 2.154, 19.504], [2.296, 10.806, 19.504], [5.173, 6.483, 19.498], [3.736, 2.153, 19.498], [6.619, 10.805, 19.497], [0.849, 6.484, 19.501], [7.346, 4.868, 20.806], [1.584, 0.538, 20.809], [4.471, 9.187, 20.802], [4.45, 4.317, 20.791], [7.335, 12.962, 20.794], [1.569, 8.648, 20.794], [5.895, 2.15, 20.798], [0.134, 10.802, 20.8], [3.01, 6.48, 20.792], [1.56, 3.773, 20.809], [4.45, 12.422, 20.815], [7.333, 8.101, 20.821], [3.729, 2.146, 22.075], [6.612, 10.792, 22.077], [0.838, 6.479, 22.074], [8.063, 2.159, 22.082], [2.302, 10.807, 22.099], [5.184, 6.483, 22.073]]}, "structure_relaxed_in_r2scan": {"lattice_angstrom": [[8.647, 0.0, 0.0], [0.0, 12.971, 0.0], [-1.788, 5.237, 41.105]], "species": ["Zr", "Zr", "Zr", "Zr", "Zn", "Zn", "Zn", "Zn", "Zr", "Zn", "Zr", "Zn", "Zn", "Zn", "Zn", "Zn", "Zn", "Zn", "Zn", "Zn", "Zn", "Zn", "Zn", "Zn", "Zr", "Zr", "Zr", "Zr", "Zr", "Zr", "Te", "Te", "Te", "Te", "Te", "Te", "Zn", "Zr", "Zn", "Zn", "Zn", "Zn", "Te", "Te", "Te", "Te", "Te", "Te", "Zn", "Zn", "Zn", "Zn", "Zn", "Zn", "Te", "Te", "Te", "Te", "Te", "Te", "Zn", "Zn", "Zn", "Zn", "Zn", "Zn", "Te", "Te", "Te", "Te", "Te", "Te", "Zn", "Zn", "Zn", "Zn", "Zn", "Zn", "Te", "Te", "Te", "Te", "Te", "Te", "Zn", "Zn", "Zn", "Zn", "Zn", "Zn", "Te", "Te", "Te", "Te", "Te", "Te", "Zn", "Zn", "Zn", "Zn", "Zn", "Zn", "Te", "Te", "Te", "Te", "Te", "Te", "Zn", "Zn", "Zn", "Zn", "Zn", "Zn", "Te", "Te", "Te", "Te", "Te", "Te", "Zn", "Zn", "Zn", "Zn", "Zn", "Te", "Te", "Te", "Te", "Te", "Te", "Zr", "Zr", "Zr", "Zr", "Zr", "Zr", "Zn", "Zn", "Zn", "Zn", "Zn", "Zn", "Zn", "Zn", "Zn", "Zn", "Zn", "Zn", "Zn", "Zn", "Zn", "Zn", "Zn", "Zr", "Zr", "Zn", "Zr", "Zr", "Zr", "Zr", "Zn", "Zn", "Zn", "Zn", "Zn", "Zn", "Zr", "Zr", "Zr", "Zn", "Zn", "Zn", "Zn", "Zn", "Zn", "Zr", "Zr", "Zr", "Zn", "Zn", "Zn", "Zn", "Zn", "Zn", "Zr", "Zr", "Zr", "Zn", "Zn", "Zn", "Zn", "Zn", "Zn", "Zr", "Zr", "Zr", "Zn", "Zn", "Zn", "Zn", "Zn", "Zn"], "cartesian_positions_angstrom": [[4.815, 2.892, -17.708], [1.936, 7.196, -17.694], [7.681, 11.499, -17.679], [4.786, 12.604, -17.676], [6.256, 5.572, -17.637], [3.37, 9.918, -17.656], [0.474, 1.251, -17.641], [1.916, 12.064, -17.624], [1.932, 3.967, -17.624], [4.821, 7.734, -17.632], [7.702, 8.24, -17.632], [7.694, 3.414, -17.622], [2.629, 1.26, -16.461], [6.971, 1.292, -16.445], [1.224, 9.892, -16.447], [5.507, 9.859, -16.442], [8.409, 5.554, -16.426], [4.116, 5.619, -16.403], [6.205, 12.044, -15.232], [3.371, 3.422, -15.243], [4.802, 1.227, -15.222], [7.679, 9.892, -15.19], [0.497, 7.711, -15.197], [1.951, 5.582, -15.15], [0.398, 12.549, -15.124], [3.362, 11.527, -15.039], [0.513, 2.917, -15.034], [6.171, 3.946, -15.004], [6.29, 7.255, -15.004], [3.301, 8.216, -14.94], [2.362, 0.954, -13.562], [5.356, 9.844, -13.566], [7.16, 1.386, -13.528], [8.168, 5.398, -13.387], [1.369, 10.015, -13.371], [4.425, 6.082, -13.103], [4.466, 2.915, -12.999], [1.761, 6.941, -12.444], [6.279, 6.48, -11.174], [3.093, 2.216, -11.026], [5.688, 2.041, -10.995], [2.155, 10.852, -10.973], [2.113, 4.534, -10.171], [6.593, 8.771, -10.08], [6.395, 12.754, -9.978], [2.271, 8.507, -9.919], [6.498, 4.269, -9.838], [2.152, 0.108, -9.733], [4.219, 4.396, -8.463], [8.621, 8.604, -8.424], [4.545, 8.597, -8.438], [0.107, 4.333, -8.435], [8.436, 0.043, -8.381], [4.422, 12.924, -8.289], [4.305, 2.206, -6.893], [4.33, 6.486, -6.868], [4.328, 10.734, -6.854], [0.002, 2.192, -6.878], [0.015, 6.473, -6.876], [8.651, 10.8, -6.9], [6.486, 10.809, -5.35], [6.486, 2.162, -5.35], [6.486, 6.486, -5.35], [2.162, 10.809, -5.35], [2.162, 2.162, -5.35], [2.162, 6.486, -5.35], [6.486, 12.971, -3.822], [6.486, 4.324, -3.822], [6.486, 8.647, -3.822], [2.162, 12.971, -3.822], [2.162, 4.324, -3.822], [2.162, 8.647, -3.822], [0.0, 8.647, -2.293], [0.0, 0.0, -2.293], [0.0, 4.324, -2.293], [4.324, 8.647, -2.293], [4.324, 0.0, -2.293], [4.324, 4.324, -2.293], [0.0, 10.809, -0.764], [0.0, 2.162, -0.764], [0.0, 6.486, -0.764], [4.324, 10.809, -0.764], [4.324, 2.162, -0.764], [4.324, 6.486, -0.764], [2.162, 6.486, 0.764], [2.162, 10.809, 0.764], [2.162, 2.162, 0.764], [6.486, 6.486, 0.764], [6.486, 10.809, 0.764], [6.486, 2.162, 0.764], [2.162, 8.647, 2.293], [2.162, 12.971, 2.293], [2.162, 4.324, 2.293], [6.486, 8.647, 2.293], [6.486, 12.971, 2.293], [6.486, 4.324, 2.293], [4.324, 4.324, 3.822], [4.324, 8.647, 3.822], [4.324, 0.0, 3.822], [8.647, 4.324, 3.822], [8.647, 8.647, 3.822], [8.647, 0.0, 3.822], [4.324, 6.486, 5.35], [4.324, 10.809, 5.35], [4.324, 2.162, 5.35], [8.647, 6.486, 5.35], [8.647, 10.809, 5.35], [8.647, 2.162, 5.35], [6.476, 2.244, 6.855], [6.479, 6.427, 6.895], [6.475, 10.793, 6.886], [2.169, 2.215, 6.905], [2.168, 6.408, 6.86], [2.171, 10.819, 6.89], [6.223, 0.032, 8.345], [2.365, 8.616, 8.344], [6.746, 4.31, 8.442], [1.939, 4.334, 8.453], [6.501, 8.635, 8.468], [2.159, 12.974, 8.498], [4.345, 4.308, 9.201], [8.451, 12.896, 9.686], [0.164, 8.756, 9.802], [4.447, 8.781, 10.297], [4.217, 12.782, 10.398], [3.917, 2.466, 11.404], [4.975, 6.203, 11.424], [6.981, 11.008, 11.415], [7.96, 2.01, 11.474], [0.952, 6.627, 11.494], [1.958, 10.585, 11.458], [5.82, 0.5, 12.899], [3.078, 8.145, 12.899], [0.071, 9.108, 12.95], [5.936, 3.782, 13.008], [0.176, 12.493, 12.97], [2.973, 4.848, 13.008], [4.457, 10.806, 13.013], [1.591, 2.172, 13.09], [3.014, 12.959, 13.084], [7.314, 6.46, 13.101], [5.885, 8.641, 13.093], [0.132, 4.323, 13.165], [6.612, 10.826, 14.338], [2.298, 10.783, 14.336], [3.748, 2.156, 14.371], [5.156, 6.478, 14.373], [0.846, 6.506, 14.381], [8.061, 2.131, 14.38], [1.569, 8.648, 15.524], [4.453, 4.318, 15.537], [7.34, 12.962, 15.523], [0.131, 10.807, 15.531], [5.901, 2.158, 15.56], [4.468, 12.428, 15.568], [1.598, 0.526, 15.569], [3.005, 6.477, 15.562], [4.446, 9.181, 15.567], [7.315, 8.118, 15.569], [7.324, 4.865, 15.589], [1.579, 3.768, 15.584], [3.747, 2.157, 16.933], [6.627, 10.806, 16.914], [0.859, 6.49, 16.936], [8.046, 2.149, 16.937], [2.28, 10.802, 16.915], [5.158, 6.485, 16.933], [3.03, 4.865, 18.188], [5.914, 0.528, 18.183], [0.141, 9.184, 18.191], [0.129, 4.318, 18.202], [3.011, 12.96, 18.201], [5.897, 8.649, 18.201], [1.57, 2.149, 18.206], [4.454, 10.804, 18.196], [7.335, 6.485, 18.204], [5.878, 3.774, 18.194], [0.115, 12.422, 18.183], [2.993, 8.108, 18.188], [8.059, 2.151, 19.512], [2.293, 10.805, 19.513], [5.172, 6.485, 19.507], [3.735, 2.151, 19.507], [6.617, 10.806, 19.506], [0.851, 6.487, 19.506], [7.355, 4.87, 20.818], [1.586, 0.529, 20.832], [4.476, 9.181, 20.807], [4.455, 4.317, 20.815], [7.337, 12.963, 20.81], [1.571, 8.65, 20.811], [5.896, 2.156, 20.813], [0.131, 10.803, 20.816], [3.013, 6.483, 20.809], [1.556, 3.771, 20.812], [4.447, 12.435, 20.821], [7.321, 8.101, 20.842], [3.729, 2.151, 22.086], [6.606, 10.796, 22.094], [0.834, 6.484, 22.078], [8.066, 2.155, 22.094], [2.309, 10.805, 22.109], [5.189, 6.474, 22.087]]}}, {"contact_face": "(111)", "contact_strains_percent": [-0.1, -3.8], "area_angstrom2": 112.2, "formula": "Te48Zn112Zr36", "electron_barrier_eV": 0.86, "hole_barrier_eV": 1.1, "interface_energy_J_per_m2": 0.68, "rough_electron_barriers_at_the_semiconductors_upper_and_lower_faces_from_the_field_in_its_middle_eV": [1.32, 0.41], "depth_of_the_deepest_atom_whose_bonding_differs_from_the_bulks_angstrom": 3.4, "k_mesh": [4, 2, 1], "largest_force_eV_per_angstrom": 0.062, "relaxation_settled": true, "thickest_mixed_layer_angstrom": 2.5, "contact_atoms": 101, "contact_atoms_over_3.6_angstrom_from_the_semiconductors": 57, "structure_from_the_learned_potential": {"lattice_angstrom": [[-8.647, 0.0, 0.0], [-4.324, -12.971, 0.0], [-3.752, -2.849, 39.254]], "species": ["Zn", "Zn", "Zn", "Zn", "Zn", "Zn", "Zn", "Zn", "Zn", "Zn", "Zn", "Zn", "Zn", "Zn", "Zn", "Zr", "Zr", "Zr", "Zr", "Zr", "Zn", "Zn", "Zn", "Zn", "Zn", "Zn", "Zn", "Zn", "Zn", "Zn", "Zr", "Zr", "Te", "Te", "Te", "Te", "Te", "Te", "Zn", "Zn", "Zn", "Zn", "Zn", "Zn", "Te", "Te", "Te", "Te", "Te", "Te", "Zn", "Zn", "Zn", "Zn", "Zn", "Zn", "Te", "Te", "Te", "Te", "Te", "Te", "Zn", "Zn", "Zn", "Zn", "Zn", "Zn", "Te", "Te", "Te", "Te", "Te", "Te", "Zn", "Zn", "Zn", "Zn", "Zn", "Zn", "Te", "Te", "Te", "Te", "Te", "Te", "Zn", "Zn", "Zn", "Zn", "Zn", "Zn", "Te", "Te", "Te", "Te", "Te", "Te", "Zn", "Zn", "Zn", "Zn", "Zn", "Zn", "Te", "Te", "Te", "Te", "Te", "Te", "Zn", "Zn", "Zn", "Zn", "Te", "Te", "Te", "Zr", "Te", "Te", "Zn", "Te", "Zr", "Zr", "Zr", "Zn", "Zn", "Zn", "Zn", "Zn", "Zn", "Zr", "Zr", "Zr", "Zr", "Zr", "Zn", "Zn", "Zn", "Zn", "Zn", "Zn", "Zn", "Zn", "Zn", "Zn", "Zn", "Zn", "Zn", "Zn", "Zn", "Zr", "Zr", "Zr", "Zr", "Zr", "Zn", "Zn", "Zn", "Zn", "Zn", "Zr", "Zr", "Zr", "Zr", "Zr", "Zn", "Zn", "Zn", "Zn", "Zn", "Zn", "Zn", "Zn", "Zn", "Zn", "Zn", "Zn", "Zn", "Zn", "Zn", "Zr", "Zr", "Zr", "Zr", "Zr", "Zn", "Zn", "Zn", "Zn", "Zn", "Zr", "Zr", "Zr", "Zr", "Zr"], "cartesian_positions_angstrom": [[-8.483, -5.576, -14.75], [-8.482, -3.047, -14.744], [-4.168, -10.813, -14.722], [-8.495, -10.77, -14.724], [-10.697, -6.9, -14.718], [-2.047, -1.718, -14.707], [-4.18, -3.005, -14.656], [-4.18, -5.616, -14.661], [-8.482, -0.395, -14.649], [-8.482, -8.22, -14.656], [-6.36, -9.505, -14.643], [-10.682, -12.082, -14.636], [-4.181, -0.43, -14.615], [-4.184, -8.185, -14.626], [-6.365, -4.312, -14.575], [-6.325, -12.174, -12.908], [-10.649, -9.406, -12.908], [-1.985, -4.31, -12.881], [-6.378, -1.681, -12.816], [-6.381, -6.937, -12.816], [-9.247, -6.843, -12.665], [-0.595, -1.78, -12.655], [-4.895, -9.586, -12.488], [-9.218, -11.998, -12.483], [-4.813, -4.312, -12.461], [-7.861, -4.312, -12.417], [-3.47, -1.755, -12.431], [-3.477, -6.87, -12.436], [-12.074, -11.944, -12.408], [-7.747, -9.645, -12.407], [-8.616, -6.124, -10.133], [-8.615, -2.509, -10.124], [-6.292, -4.318, -10.111], [-6.481, -0.3, -10.062], [-6.486, -8.334, -10.062], [-2.104, -0.081, -10.047], [-10.753, -8.55, -10.044], [-2.287, -4.315, -9.968], [-4.298, -12.741, -8.556], [-8.625, -8.869, -8.554], [-4.277, -0.099, -8.514], [-4.278, -8.545, -8.512], [-4.325, -4.322, -8.284], [-8.648, -4.324, -8.063], [-8.651, -6.626, -6.896], [-8.651, -2.022, -6.898], [-4.326, -6.494, -6.864], [-4.326, -2.149, -6.865], [-8.637, -10.9, -6.941], [-4.314, -10.715, -6.941], [-6.486, -10.809, -5.35], [-6.486, -6.486, -5.35], [-10.809, -10.809, -5.35], [-2.162, -6.486, -5.35], [-2.162, -2.162, -5.35], [-6.486, -2.162, -5.35], [-6.486, -8.647, -3.822], [-6.486, -4.324, -3.822], [-10.809, -8.647, -3.822], [-2.162, -4.324, -3.822], [-2.162, 0.0, -3.822], [-6.486, 0.0, -3.822], [-4.324, -12.971, -2.293], [-4.324, -8.647, -2.293], [-8.647, -12.971, -2.293], [-8.647, -8.647, -2.293], [-8.647, -4.324, -2.293], [-4.324, -4.324, -2.293], [-4.324, -10.809, -0.764], [-4.324, -6.486, -0.764], [-8.647, -10.809, -0.764], [-8.647, -6.486, -0.764], [-8.647, -2.162, -0.764], [-4.324, -2.162, -0.764], [-6.486, -2.162, 0.764], [-10.809, -10.809, 0.764], [-2.162, -2.162, 0.764], [-6.486, -10.809, 0.764], [-6.486, -6.486, 0.764], [-2.162, -6.486, 0.764], [-6.486, 0.0, 2.293], [-10.809, -8.647, 2.293], [-2.162, 0.0, 2.293], [-6.486, -8.647, 2.293], [-6.486, -4.324, 2.293], [-2.162, -4.324, 2.293], [-4.324, -4.324, 3.822], [-8.647, -12.971, 3.822], [-8.647, -4.324, 3.822], [-4.324, -12.971, 3.822], [-4.324, -8.647, 3.822], [-8.647, -8.647, 3.822], [-4.324, -2.162, 5.35], [-8.647, -10.809, 5.35], [-8.647, -2.162, 5.35], [-4.324, -10.809, 5.35], [-4.324, -6.486, 5.35], [-8.647, -6.486, 5.35], [-10.781, -6.368, 6.893], [-2.159, -2.167, 6.878], [-6.509, -6.407, 6.897], [-6.487, -2.238, 6.889], [-10.816, -10.836, 6.887], [-6.466, -10.903, 6.846], [-6.782, -12.981, 8.367], [-6.79, -4.302, 8.486], [-1.952, -4.266, 8.479], [-6.454, -8.706, 8.371], [-10.739, -8.654, 8.403], [-10.711, -12.976, 8.543], [-4.374, -4.479, 9.057], [-0.163, -0.102, 9.359], [-4.29, -8.462, 9.832], [-8.591, -9.17, 9.884], [-4.269, -6.065, 11.268], [-9.141, -1.634, 11.529], [-8.256, -11.493, 11.569], [-10.956, -12.908, 11.569], [-8.257, -7.25, 11.618], [-3.953, -10.394, 11.656], [-10.492, -5.909, 12.282], [-5.305, -2.216, 12.672], [-5.698, -12.34, 13.266], [-10.108, -9.81, 13.285], [-5.877, -7.163, 13.451], [-2.606, -1.991, 13.804], [-7.217, -9.771, 13.841], [-7.226, -4.636, 13.941], [-2.993, -7.355, 13.949], [-9.922, -4.289, 14.005], [-11.57, -12.194, 14.06], [-4.252, -4.539, 14.245], [-8.198, -1.866, 14.28], [-8.822, -12.603, 14.302], [-8.818, -7.054, 14.443], [-4.398, -9.731, 14.517], [-2.152, -0.674, 15.932], [-8.695, -9.763, 15.947], [-6.554, -11.101, 15.984], [-4.364, -7.137, 16.048], [-6.496, -5.862, 16.059], [-4.342, -12.355, 16.086], [-6.555, -8.442, 16.064], [-10.826, -11.037, 16.106], [-10.836, -8.452, 16.112], [-2.183, -3.231, 16.129], [-6.444, -3.286, 16.131], [-2.213, -5.838, 16.13], [-4.317, -1.973, 16.136], [-8.616, -4.539, 16.198], [-6.478, -0.644, 16.205], [-8.674, -7.137, 17.659], [-4.342, -4.556, 17.611], [-8.64, -1.958, 17.618], [-8.655, -12.362, 17.619], [-4.372, -9.754, 17.67], [-5.786, -12.354, 18.176], [-10.102, -9.754, 18.199], [-5.787, -7.152, 18.201], [-10.103, -4.553, 18.244], [-5.765, -1.976, 18.254], [-7.232, -9.758, 18.7], [-2.902, -7.152, 18.744], [-7.198, -4.563, 18.791], [-2.864, -1.963, 18.767], [-11.535, -12.339, 18.779], [-7.215, -12.346, 20.336], [-11.542, -9.748, 20.345], [-7.22, -7.159, 20.356], [-2.892, -4.561, 20.356], [-7.213, -1.967, 20.366], [-0.727, -0.668, 20.347], [-9.375, -11.044, 20.34], [-5.066, -8.456, 20.337], [-9.38, -5.86, 20.367], [-5.048, -3.266, 20.362], [-5.068, -11.046, 20.336], [-9.378, -8.455, 20.343], [-5.053, -5.861, 20.347], [-9.374, -3.262, 20.362], [-5.048, -0.67, 20.362], [-7.226, -9.749, 21.916], [-2.894, -7.16, 21.908], [-7.225, -4.563, 21.942], [-2.895, -1.972, 21.93], [-11.546, -12.329, 21.922], [-8.664, -1.983, 22.486], [-8.664, -12.326, 22.478], [-4.332, -9.762, 22.463], [-8.68, -7.159, 22.496], [-4.328, -4.552, 22.476], [-5.775, -12.348, 23.09], [-10.081, -9.748, 23.112], [-5.777, -7.16, 23.073], [-10.082, -4.565, 23.123], [-5.773, -1.96, 23.102]]}, "structure_relaxed_in_r2scan": {"lattice_angstrom": [[-8.647, 0.0, 0.0], [-4.324, -12.971, 0.0], [-3.849, -2.838, 39.297]], "species": ["Zn", "Zn", "Zn", "Zn", "Zn", "Zn", "Zn", "Zn", "Zn", "Zn", "Zn", "Zn", "Zn", "Zn", "Zn", "Zr", "Zr", "Zr", "Zr", "Zr", "Zn", "Zn", "Zn", "Zn", "Zn", "Zn", "Zn", "Zn", "Zn", "Zn", "Zr", "Zr", "Te", "Te", "Te", "Te", "Te", "Te", "Zn", "Zn", "Zn", "Zn", "Zn", "Zn", "Te", "Te", "Te", "Te", "Te", "Te", "Zn", "Zn", "Zn", "Zn", "Zn", "Zn", "Te", "Te", "Te", "Te", "Te", "Te", "Zn", "Zn", "Zn", "Zn", "Zn", "Zn", "Te", "Te", "Te", "Te", "Te", "Te", "Zn", "Zn", "Zn", "Zn", "Zn", "Zn", "Te", "Te", "Te", "Te", "Te", "Te", "Zn", "Zn", "Zn", "Zn", "Zn", "Zn", "Te", "Te", "Te", "Te", "Te", "Te", "Zn", "Zn", "Zn", "Zn", "Zn", "Zn", "Te", "Te", "Te", "Te", "Te", "Te", "Zn", "Zn", "Zn", "Zn", "Te", "Te", "Te", "Zr", "Te", "Te", "Zn", "Te", "Zr", "Zr", "Zr", "Zn", "Zn", "Zn", "Zn", "Zn", "Zn", "Zr", "Zr", "Zr", "Zr", "Zr", "Zn", "Zn", "Zn", "Zn", "Zn", "Zn", "Zn", "Zn", "Zn", "Zn", "Zn", "Zn", "Zn", "Zn", "Zn", "Zr", "Zr", "Zr", "Zr", "Zr", "Zn", "Zn", "Zn", "Zn", "Zn", "Zr", "Zr", "Zr", "Zr", "Zr", "Zn", "Zn", "Zn", "Zn", "Zn", "Zn", "Zn", "Zn", "Zn", "Zn", "Zn", "Zn", "Zn", "Zn", "Zn", "Zr", "Zr", "Zr", "Zr", "Zr", "Zn", "Zn", "Zn", "Zn", "Zn", "Zr", "Zr", "Zr", "Zr", "Zr"], "cartesian_positions_angstrom": [[-8.399, -5.598, -14.772], [-8.403, -3.054, -14.769], [-4.084, -10.834, -14.761], [-8.412, -10.783, -14.76], [-10.619, -6.91, -14.734], [-1.97, -1.737, -14.728], [-4.114, -3.012, -14.681], [-4.111, -5.636, -14.692], [-8.403, -0.414, -14.646], [-8.405, -8.229, -14.643], [-6.279, -9.528, -14.644], [-10.603, -12.09, -14.641], [-4.108, -0.445, -14.636], [-4.109, -8.201, -14.634], [-6.29, -4.324, -14.582], [-6.247, -12.24, -12.907], [-10.571, -9.374, -12.903], [-1.958, -4.31, -12.849], [-6.304, -1.653, -12.857], [-6.308, -7.003, -12.861], [-9.17, -6.798, -12.669], [-0.516, -1.834, -12.666], [-4.817, -9.662, -12.519], [-9.14, -11.97, -12.518], [-4.783, -4.333, -12.465], [-7.829, -4.327, -12.466], [-3.391, -1.794, -12.43], [-3.388, -6.833, -12.428], [-11.979, -11.917, -12.402], [-7.653, -9.706, -12.405], [-8.68, -6.043, -10.141], [-8.679, -2.598, -10.14], [-6.302, -4.318, -10.166], [-6.488, -0.333, -10.091], [-6.49, -8.312, -10.094], [-2.089, -0.071, -10.038], [-10.738, -8.568, -10.039], [-2.348, -4.319, -9.985], [-4.28, -12.763, -8.559], [-8.604, -8.852, -8.559], [-4.282, -0.081, -8.537], [-4.285, -8.564, -8.539], [-4.347, -4.323, -8.308], [-8.616, -4.32, -8.031], [-8.66, -6.631, -6.868], [-8.661, -2.012, -6.867], [-4.333, -6.499, -6.869], [-4.332, -2.146, -6.868], [-8.633, -10.89, -6.936], [-4.309, -10.726, -6.936], [-6.486, -10.809, -5.35], [-6.486, -6.486, -5.35], [-10.809, -10.809, -5.35], [-2.162, -6.486, -5.35], [-2.162, -2.162, -5.35], [-6.486, -2.162, -5.35], [-6.486, -8.647, -3.822], [-6.486, -4.324, -3.822], [-10.809, -8.647, -3.822], [-2.162, -4.324, -3.822], [-2.162, 0.0, -3.822], [-6.486, 0.0, -3.822], [-4.324, -12.971, -2.293], [-4.324, -8.647, -2.293], [-8.647, -12.971, -2.293], [-8.647, -8.647, -2.293], [-8.647, -4.324, -2.293], [-4.324, -4.324, -2.293], [-4.324, -10.809, -0.764], [-4.324, -6.486, -0.764], [-8.647, -10.809, -0.764], [-8.647, -6.486, -0.764], [-8.647, -2.162, -0.764], [-4.324, -2.162, -0.764], [-6.486, -2.162, 0.764], [-10.809, -10.809, 0.764], [-2.162, -2.162, 0.764], [-6.486, -10.809, 0.764], [-6.486, -6.486, 0.764], [-2.162, -6.486, 0.764], [-6.486, 0.0, 2.293], [-10.809, -8.647, 2.293], [-2.162, 0.0, 2.293], [-6.486, -8.647, 2.293], [-6.486, -4.324, 2.293], [-2.162, -4.324, 2.293], [-4.324, -4.324, 3.822], [-8.647, -12.971, 3.822], [-8.647, -4.324, 3.822], [-4.324, -12.971, 3.822], [-4.324, -8.647, 3.822], [-8.647, -8.647, 3.822], [-4.324, -2.162, 5.35], [-8.647, -10.809, 5.35], [-8.647, -2.162, 5.35], [-4.324, -10.809, 5.35], [-4.324, -6.486, 5.35], [-8.647, -6.486, 5.35], [-10.787, -6.35, 6.901], [-2.158, -2.178, 6.89], [-6.507, -6.389, 6.917], [-6.489, -2.234, 6.902], [-10.817, -10.824, 6.891], [-6.467, -10.909, 6.854], [-6.756, -12.986, 8.369], [-6.795, -4.288, 8.491], [-1.973, -4.268, 8.491], [-6.454, -8.71, 8.373], [-10.706, -8.647, 8.388], [-10.674, -12.952, 8.516], [-4.388, -4.514, 9.151], [-0.125, -0.11, 9.362], [-4.264, -8.545, 9.812], [-8.575, -9.119, 9.942], [-4.315, -6.197, 11.259], [-9.0, -1.712, 11.468], [-8.137, -11.417, 11.593], [-10.868, -12.911, 11.601], [-8.309, -7.074, 11.55], [-3.842, -10.412, 11.684], [-10.568, -5.895, 12.266], [-5.07, -2.215, 12.477], [-5.604, -12.357, 13.232], [-10.033, -9.757, 13.294], [-5.996, -7.204, 13.481], [-2.621, -1.984, 13.794], [-7.184, -9.824, 13.857], [-7.264, -4.633, 13.961], [-3.052, -7.351, 13.939], [-9.972, -4.267, 13.992], [-11.546, -12.22, 14.076], [-4.322, -4.524, 14.272], [-8.229, -1.913, 14.266], [-8.81, -12.629, 14.267], [-8.884, -7.018, 14.443], [-4.365, -9.765, 14.539], [-2.146, -0.692, 15.93], [-8.702, -9.753, 15.939], [-6.57, -11.129, 15.966], [-4.399, -7.147, 16.044], [-6.536, -5.872, 16.084], [-4.352, -12.349, 16.076], [-6.555, -8.466, 16.079], [-10.839, -11.027, 16.107], [-10.851, -8.451, 16.099], [-2.205, -3.233, 16.128], [-6.461, -3.279, 16.121], [-2.254, -5.837, 16.14], [-4.33, -1.978, 16.109], [-8.655, -4.522, 16.19], [-6.485, -0.651, 16.194], [-8.703, -7.132, 17.647], [-4.377, -4.58, 17.611], [-8.639, -1.954, 17.637], [-8.654, -12.379, 17.63], [-4.398, -9.771, 17.697], [-5.786, -12.356, 18.175], [-10.116, -9.751, 18.199], [-5.806, -7.164, 18.22], [-10.131, -4.563, 18.251], [-5.761, -1.981, 18.245], [-7.26, -9.746, 18.665], [-2.918, -7.152, 18.749], [-7.222, -4.569, 18.785], [-2.857, -1.992, 18.738], [-11.523, -12.327, 18.768], [-7.224, -12.348, 20.341], [-11.551, -9.745, 20.357], [-7.234, -7.162, 20.372], [-2.906, -4.571, 20.372], [-7.219, -1.968, 20.371], [-0.728, -0.67, 20.352], [-9.391, -11.046, 20.36], [-5.077, -8.461, 20.36], [-9.392, -5.864, 20.385], [-5.057, -3.266, 20.38], [-5.073, -11.054, 20.354], [-9.391, -8.461, 20.366], [-5.068, -5.868, 20.372], [-9.387, -3.267, 20.376], [-5.053, -0.675, 20.377], [-7.222, -9.755, 21.932], [-2.908, -7.169, 21.95], [-7.231, -4.569, 21.957], [-2.9, -1.965, 21.944], [-11.56, -12.338, 21.948], [-8.666, -1.985, 22.507], [-8.667, -12.33, 22.502], [-4.339, -9.771, 22.49], [-8.69, -7.162, 22.529], [-4.338, -4.553, 22.5], [-5.794, -12.347, 23.148], [-10.085, -9.77, 23.119], [-5.797, -7.164, 23.133], [-10.095, -4.555, 23.122], [-5.785, -1.974, 23.149]]}}], "notes_on_the_results": {"notes": ["in 1 of its 2 cells the two crystals have mixed, so the interface isn't abrupt: the barrier there is that of the mixed layer found, and not of the contact's own crystal and face, and the interface energy includes the heat of that reaction, as far as this thin cell and short search let it go", "the search could add or remove atoms at the chemical potentials given, as if from a reservoir, and the interface energy includes what that gained; had the two crystals been their only source, with pure elements left over, the same cells would give 0.83 J/m², or less if those elements reacted in turn", "the calculated gap is 0.2 to 0.4 eV narrower than the measured one"]}, "run_times": ["structure search with the learned potential PET-MAD, 3 runs (165 to 203 atoms): 1,192 to 1,448 s each on 16 vCPUs (AMD EPYC).", "r²SCAN relaxation in our DFT code, 2 runs (196 to 203 atoms): 344 to 437 s each on 60 vCPUs (AMD EPYC).", "r²SCAN single point in our DFT code (203 atoms): 718 s on 60 vCPUs (AMD EPYC).", "r²SCAN single point in our DFT code (196 atoms): 209 s on 60 vCPUs (AMD EPYC)."]}